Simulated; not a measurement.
{"formula": "CmHTe", "space_group": "P-6m2", "property": "refractive index and optical absorption", "method": {"name": "r²SCAN by independent particles, moved to HSE06's gap, without excitons, local fields, phonons or spin–orbit coupling", "program": "dft", "known_error": "We have no test on magnets, and in our tests on 54 other crystals with direct gaps over 1.2 eV, it missed the refractive index measured below the gap by 3% on average."}, "notes": ["Spin–orbit coupling, which is left out, narrows the band gap by an estimated 0.23 eV, and may move the onsets by as much.", "The onsets share the error of HSE06's gap. We have no test on such magnets, and in our tests on four magnetic dioxides of actinides HSE06 missed the measured gap by 0.3 eV on average.", "The remaining notes are on the crystal's structure and ground state.", "Nearly all the compounds of Cm from which the hull is built are copies of like elements' compounds, so a missing competing phase is likelier than usual.", "The gap in r²SCAN is typically 20 to 30% too narrow, by our tests.", "With spin–orbit coupling a gap in r²SCAN is usually too narrow, so it needn't be nearer the real one than the gap without.", "r²SCAN can choose the wrong magnetic order, or give one to a crystal that really has none."], "caution": "Some of these results are doubtful; see the notes after them.", "values": {"refractive_index_at_long_wavelengths": 3.02, "electronic_permittivity": 9.12, "refractive_index_at_589_nm": 3.38, "refractive_index_at_589_nm_by_polarisation": {"across c": 3.33, "along c": 3.49}, "birefringence_at_long_wavelengths": 0.147, "birefringence_at_589_nm": 0.16, "abbe_number": null, "onset_of_direct_absorption_at_1_per_μm_eV": 2.5, "onset_above_band_gap_eV": 0.31, "onset_of_direct_absorption_at_10_per_μm_eV": 2.88, "direct_absorption_at_589_nm_per_μm": 0, "efficiency_of_an_ideal_solar_cell_0.5_μm_thick_by_direct_absorption_percent": 10.4}, "structure": {"cell": {"a": 4.078, "c": 4.307}, "sites": [["Cm", "1a", 0, 0, 0], ["H", "1c", "1/3", "2/3", 0], ["Te", "1f", "2/3", "1/3", 0.5]], "relaxed_in": "r²SCAN", "starting_structure": "a guess, made by putting other elements into another crystal's structure, with its cell estimated from like compounds, by learned potentials and a fit to DFT's volumes"}, "ground_state": {"method": "r²SCAN", "program": "dft", "energy_above_hull_meV_per_atom": 0, "magnetic_order": "antiferromagnetic"}, "notes_on_the_results": {"notes": ["Every transition is moved up by 0.44 eV, which makes the least direct gap 2.42 eV, as in HSE06. The band gap in HSE06 is 2.19 eV, and without phonons nothing is absorbed between the two.", "The transition across r²SCAN's least direct gap is allowed: its Kane energy 2|p|²/m is 1.24 eV, as a mean over polarisations (1.9 across c and 0.00 along c).", "Some polarisation reaches 1 per μm at 2.44 eV, and at 2.76 eV all of them do, a spread of 0.32 eV. By axis, it is first reached at 2.47 eV across c and 2.76 eV along c.", "Up to 9 eV, the mean ε₂, smoothed by 0.1 eV, has peaks of 11 at 3.5 eV, 13 at 4.4 eV, 12 at 5.0 eV and 12 at 5.7 eV.", "The mean index rises by 0.4336 from 656 to 486 nm, for an Abbe number of 5.5, which doesn't count, since the crystal absorbs at or near those wavelengths.", "Sunlight (AM1.5G) offers 10.8 mA/cm² above the band gap of 2.19 eV, of which a film 500 nm thick on a mirror, with no reflection at its front, absorbs 6.0 by direct transitions. With only the radiative loss of a perfect absorber with that gap, a film's efficiency would be 10.4%.", "In a magnet one shift for all transitions is crude, and those within an ion's own shell, which colour many such crystals, are missing. If p, d or f levels of Cm and Te form a band edge, spin–orbit coupling mixes them, which can shrink the spread between polarisations. r²SCAN misplaces the f levels of Cm, so the transitions from or to them are unreliable.", "The order of its spins splits polarisations that the given structure makes alike, so the spread of the onsets is unsure, and the birefringence may owe something to that order."]}, "run_times": {"this_property": ["HSE06 single point with band energies (12 atoms, 32 k-points, bands at 2 k-points, spin-polarised): 3.1 min on 16 vCPUs (Intel Xeon).", "PBEsol+U single point (12 atoms, 16 k-points, spin-polarised): 19 s on 4 vCPUs (Intel Xeon).", "HSE06 single point (12 atoms, 32 k-points, spin-polarised): 1.8 min on 16 vCPUs (Intel Xeon).", "r²SCAN single point with independent-particle optics, 2 runs (12 atoms, 432 k-points, spin-polarised): 3.0 min (1 k-point for the optics, 68 empty bands) and 33 min (96 empty bands, k·p interpolation between the k-points) on 16 vCPUs (Intel Xeon).", "Together these used 11 vCPU-hours."]}}